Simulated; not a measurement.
{"formula": "Cs3Ca2H7", "space_group": "I4/mmm", "property": "electric field gradients and quadrupole couplings", "method": {"name": "r²SCAN", "program": "dft", "known_error": "In our tests on 74 crystals, 83 quadrupole couplings of various elements lay typically 10% from the measured ones, and within 25% four times in five, though small ones can be far off."}, "notes": ["The gradients are for atoms at rest. Vzz is the tensor's principal value of largest size. A coupling is the size of eQVzz/h, for the isotope's tabulated quadrupole moment Q (Stone, IAEA, INDC(NDS)-0833, 2021). A site's number counts its element's sites in the structure's order.", "Our tests had no ²H.", "The remaining notes are on the crystal's structure and ground state.", "The gap in r²SCAN is typically 20 to 30% too narrow, by our tests."], "values": {"sites": {"Cs1": {"Vzz_1e21_V_per_m2": 0.184, "asymmetry": 0.0, "isotope": "133Cs", "quadrupole_coupling_size_MHz": 0.015, "highest_NQR_line_MHz": 0.003}, "Cs2": {"Vzz_1e21_V_per_m2": -0.3, "asymmetry": 0.0, "isotope": "133Cs", "quadrupole_coupling_size_MHz": 0.025, "highest_NQR_line_MHz": 0.005}, "Ca": {"Vzz_1e21_V_per_m2": -0.49, "asymmetry": 0.0, "Vzz_axis": "along c (towards a neighbouring H)", "isotope": "43Ca", "quadrupole_coupling_size_MHz": 0.479, "highest_NQR_line_MHz": 0.103}, "H1": {"Vzz_1e21_V_per_m2": 0.35, "asymmetry": 0.0, "isotope": "2H", "quadrupole_coupling_size_MHz": 0.024, "highest_NQR_line_MHz": 0.018}, "H2": {"Vzz_1e21_V_per_m2": 0.189, "asymmetry": 0.0, "isotope": "2H", "quadrupole_coupling_size_MHz": 0.013, "highest_NQR_line_MHz": 0.01}, "H3": {"Vzz_1e21_V_per_m2": 0.37, "asymmetry": 0.01, "isotope": "2H", "quadrupole_coupling_size_MHz": 0.025, "highest_NQR_line_MHz": 0.019}}}, "structure": {"cell": {"a": 4.596, "c": 24.734}, "sites": [["Cs", "2a", 0, 0, 0], ["Cs", "4e", 0, 0, 0.186], ["Ca", "4e", 0, 0, 0.4066], ["H", "2b", 0, 0, 0.5], ["H", "4e", 0, 0, 0.314], ["H", "8g", 0, 0.5, 0.0937]], "relaxed_in": "r²SCAN", "starting_structure": "a calculated one, made by putting other elements into a structure from the Materials Project or the Crystallography Open Database and relaxing it with the learned potential PET-OMat"}, "ground_state": {"method": "r²SCAN", "program": "dft", "energy_above_hull_meV_per_atom": 2, "magnetic_order": "none"}, "run_times": {"this_property": ["r²SCAN single point with electric field gradients (12 atoms, 144 k-points): 12 s on 4 vCPUs (Intel Xeon)."]}}